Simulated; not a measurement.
{"formula": "SrAg3Au9", "space_group": "C2/m", "property": "Bader charges", "method": {"name": "r²SCAN, with Bader's analysis of the density", "program": "our DFT code", "known_error": "In our tests on over 100 crystals, our DFT code's and VASP's mean charges of an element differed by 0.01 e in the median, and by about 0.3 e at most, in perchlorates, where our DFT code's match a calculation with all the electrons."}, "notes": ["Sites are numbered by element in the order of the structure's list, and are given only where an element's atoms differ by 0.05 e or more.", "A Bader charge is not an oxidation state: in a salt it's usually smaller, and in an alloy it also counts how the atoms share the space.", "Our own script averages the atoms' charges, and gives any maximum of the density on a bond between two like atoms of a non-metal or metalloid to those atoms.", "Electrons between the atoms, as in an electride, count as an atom's unless the density has a maximum there.", "The values leave out spin–orbit coupling."], "structure": {"cell": {"a": 5.639, "b": 13.335, "c": 7.243, "beta": 112.8}, "sites": [["Sr", "2a", 0, 0, 0], ["Ag", "2c", 0, 0, 0.5], ["Ag", "4e", 0.25, 0.25, 0], ["Au", "2d", 0, 0.5, 0.5], ["Au", "8j", 0.1082, 0.3908, 0.2172], ["Au", "8j", 0.1694, 0.175, 0.3475]], "relaxed_in": "r²SCAN", "starting_structure": "a calculated one from the Alexandria database"}, "values": {"mean_charges_e": {"Sr": 1.51, "Ag": 0.18, "Au": -0.23}, "charges_of_unlike_sites_e": {"Au1": -0.17, "Au2": -0.26, "Au3": -0.21}, "mean_basin_volumes_Å3": {"Sr": 18.2, "Ag": 15.9, "Au": 20.6}}, "ground_state": {"method": "r²SCAN", "program": "our DFT code", "energy_above_hull_meV_per_atom": 54, "magnetic_order": "none"}, "run_times": {"this_property": ["Our DFT code, r²SCAN single point with Bader charges (13 atoms, 420 k-points): 35 s on 16 vCPUs (Intel Xeon)."]}}